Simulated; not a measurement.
{"formula": "ScCu4Si2", "space_group": "R-3m", "property": "optical response and colour of a metal", "method": {"name": "r²SCAN", "program": "dft", "known_error": "In our tests on 21 metals, its reflectance near 633 nm missed the measured one by 4 percentage points in the median, but by 19 to 28 in copper, TiN and AuAl₂, and in an earlier test by 38 in VN."}, "notes": ["The spectrum is that of independent particles, without local fields or spin–orbit coupling. The free electrons' damping isn't calculated, but taken as 0.1 eV. The transitions between bands are smeared by 0.1 eV, and their lifetimes, which would smooth peaks and dips, are left out.", "A reflectance is a flat surface's at normal incidence, and the colour is that of its mirror reflection in daylight. They and ε are means over polarisations. The film is free-standing and has that mean ε, and the sunlight is AM1.5G. The sphere is far smaller than the wavelength, and a value for a range is a mean over photon energy. The dip is the lowest clear local minimum from 390 to 750 nm, and its place is only rough.", "r²SCAN puts the filled d bands of Cu too high, so any transitions from them begin too low, in a true metal by some tenths of an eV.", "The lowest plasmon is taken as the first energy at which ε₁ rises through zero with an ε₂ under 2, or under 5 if that zero is sharp. The strongest peak of energy loss can lie far higher. Over 8 eV ε₁ often grazes zero, so the plasmon can be many eV wide, and another zero could have counted. Its energy hasn't been tested against measurement."], "values": {"unscreened_plasma_energy_of_free_electrons_eV": 5.36, "least_unscreened_plasma_energy_over_polarisations_eV": 4.54, "polarisation_of_plasmon_and_onset": "across c", "lowest_plasmon_eV": 16.26, "interband_onset_eV": null, "reflectance_percent": {"450 nm": 38, "550 nm": 34, "633 nm": 60, "650 nm": 63}, "permittivity_at_633_nm": {"ε1": -6.1, "ε2": 7.4}, "dip_in_reflectance": {"wavelength_nm": 520, "reflectance_percent": 31}, "interband_ε2": {"0.5 eV": 68, "0.75 eV": 47, "1 eV": 30, "1.25 eV": 20, "1.5 eV": 15, "2 eV": 6.7, "3 eV": 13, "5 eV": 9.9}, "plasmonic_quality_−ε1/ε2_at_633_nm": 0.81, "colour_CIELAB": {"L*": 69, "a*": 20, "b*": 3, "C*": 21}, "sunlight_absorbed_by_an_opaque_piece_percent": 39, "daylight_through_a_10_nm_film_percent": 51, "width_of_hyperbolic_range_eV": 0.0, "absorption_of_a_small_sphere_in_water_um2_per_um3": {"400 to 700 nm": 21, "700 to 1350 nm": 5.4}, "mean_interband_ε2_from_800_to_2500_nm": 33}, "structure": {"cell": {"a": 3.984, "c": 21.173}, "sites": [["Sc", "3a", 0, 0, 0], ["Cu", "6c", 0, 0, 0.1384], ["Cu", "6c", 0, 0, 0.4267], ["Si", "6c", 0, 0, 0.2525]], "relaxed_in": "r²SCAN", "starting_structure": "a calculated one from the Alexandria database"}, "ground_state": {"method": "r²SCAN", "program": "dft", "energy_above_hull_meV_per_atom": 65, "magnetic_order": "none"}, "notes_on_the_results": {"notes": ["The free electrons' plasma energy is 5.36 eV (5.7 across c and 4.5 along c). The plasmon is given for light polarised across c, where the crystal conducts best. That polarisation's ε₁ first rises through zero at 2.24 eV, but with an ε₂ of 5.8 that is too damped to count as a plasmon. The lowest zero that is sharp, or has little loss, is the plasmon at 16.26 eV.", "Up to 8 eV, the mean ε₂ of the transitions between bands has a local peak of 13 at 3.2 eV. For light polarised across c, the ε₂ of the transitions between bands is already over 1 at 0.3 eV, the lowest energy that is looked at, so no onset is given. A clear window, in which it stays under 1 just above the plasmon, is looked for only where the plasmon lies under 5 eV.", "At 633 nm, depending on the polarisation, it reflects 63% across c and 53% along c, a contrast of 10 points.", "Between 0.5 and 5 eV, a small sphere of it in water absorbs with its most prominent peak at 2.12 eV, where its cross-section for each volume is 36 μm² per μm³ and ε is −2.8 + 5.6i for the polarisation that absorbs most. By 5 eV that cross-section has risen further, to 53. The sphere's plasmon needs ε₁ near −3.5 and a small ε₂.", "From 4.39 eV to 4.89 eV, ε₁ is negative for one polarisation and positive for another, and that is the widest of several such stretches. But to count as hyperbolic it has to be larger in size than ε₂ in both, and no such range is 0.05 eV wide. Within that stretch it comes nearest at 4.81 eV, where ε is −1.3 + 10i across c and 1.6 + 11i along c.", "The remaining notes are on the crystal's structure and ground state.", "Another structure of this formula, one from Alexandria in space group P4_2/mnm, lies 52 meV per atom below the crystal."]}, "run_times": {"this_property": ["r²SCAN single point with independent-particle optics (7 atoms, 722 k-points, 361-point k-mesh for the optics, 85 bands, k·p interpolation between the k-points): 2.4 min on 4 vCPUs (Intel Xeon)."]}}